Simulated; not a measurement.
{"formula": "Sr2Ag2Zn3", "space_group": "C2/m", "property": "Bader charges", "method": {"name": "r²SCAN, with Bader's analysis of the density", "program": "our DFT code", "known_error": "In our tests on over 100 crystals, our DFT code's and VASP's mean charges of an element differed by 0.01 e in the median, and by about 0.3 e at most, in perchlorates, where our DFT code's match a calculation with all the electrons."}, "notes": ["Sites are numbered by element in the order of the structure's list, and are given only where an element's atoms differ by 0.05 e or more.", "A Bader charge is not an oxidation state: in a salt it's usually smaller, and in an alloy it also counts how the atoms share the space.", "Our own script averages the atoms' charges, and gives any maximum of the density on a bond between two like atoms of a non-metal or metalloid to those atoms.", "Electrons between the atoms, as in an electride, count as an atom's unless the density has a maximum there."], "structure": {"cell": {"a": 11.286, "b": 4.562, "c": 6.996, "beta": 105.99}, "sites": [["Sr", "4i", 0.3215, 0, 0.2767], ["Ag", "4i", 0.4087, 0, 0.8073], ["Zn", "2a", 0, 0, 0], ["Zn", "4i", 0.052, 0, 0.3679]], "relaxed_in": "r²SCAN", "starting_structure": "a calculated one from the Alexandria database"}, "values": {"mean_charges_e": {"Sr": 1.37, "Ag": -0.82, "Zn": -0.37}, "charges_of_unlike_sites_e": {"Zn1": -0.22, "Zn2": -0.45}, "mean_basin_volumes_Å3": {"Sr": 21.8, "Ag": 29.9, "Zn": 23.2}}, "ground_state": {"method": "r²SCAN", "program": "our DFT code", "energy_above_hull_meV_per_atom": 38, "magnetic_order": "none"}, "run_times": {"this_property": ["Our DFT code, r²SCAN single point with Bader charges (7 atoms, 576 k-points): 15 s on 16 vCPUs (AMD EPYC)."]}}